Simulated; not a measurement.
{"formula": "Y2Ru5B4", "space_group": "Fmmm", "property": "orbital make-up of the electronic states", "method": {"name": "r²SCAN, with Löwdin's projections of the states", "program": "our DFT code", "known_error": "In our tests on 61 crystals, our DFT code and VASP agreed within 0.05 eV on a centre and 1 point on a share nine times in ten, but another choice of orbitals often changes a share by 10 to 60% of itself, and typically moves a centre by 0.1 eV, or by 0.3 for an early metal's d and 0.7 for a metal's p."}, "notes": ["Our DFT code projects the states on free atoms' orbitals, made orthogonal by Löwdin's method, and our own script averages over energy, so counts and shares are approximate.", "A shell's centre is the mean energy of the middle 80% of its filled states, over all its element's atoms, and its marks are the means around their 10% and 90% points. Its count includes its share of the bonds, so a formally empty shell has one too.", "Energies are from the Fermi level, and states are counted down to −12 eV, or −17 for Y 4d and B 2p. A shell may have gaps between its marks, so its centre is a mean and needn't be a level. Weight in a distant band can pull a mark far out, and the centre too.", "Densities of states are of both spins, and are converged to about 5%, except beside narrow peaks and in dips. Those at the Fermi level are averaged over about 0.1 eV, so beside a steep edge they take in its tail.", "The rest of the states lies in shells that aren't named, such as most elements' outer s, or in no orbital, as between the atoms. Most metals' empty p shells aren't projected on, so their neighbours' counts and shares take in part of that weight.", "The d shell of Y is wide enough to take in part of the neighbours' states, so its weight in the filled states and at the Fermi level can be too high."], "structure": {"cell": {"a": 5.493, "b": 9.487, "c": 11.521}, "sites": [["Y", "8i", 0, 0, 0.3591], ["Ru", "4a", 0, 0, 0], ["Ru", "8e", 0.25, 0.25, 0], ["Ru", "8f", 0.25, 0.25, 0.25], ["B", "16m", 0, 0.1651, 0.1314]], "relaxed_in": "r²SCAN", "starting_structure": "a calculated one from the Alexandria database"}, "values": {"filled_shells": {"Y 4d": {"electrons_per_atom": 1.8, "centre_eV": -2.49, "lower_mark_eV": -6.5, "upper_mark_eV": -0.4}, "Ru 4d": {"electrons_per_atom": 7.3, "centre_eV": -2.66, "lower_mark_eV": -5.8, "upper_mark_eV": -0.5}, "B 2p": {"electrons_per_atom": 2.3, "centre_eV": -3.66, "lower_mark_eV": -5.6, "upper_mark_eV": -1.3}}, "states_at_the_fermi_level_per_eV_per_atom": 0.61, "mean_states_per_eV_per_atom_in_ranges_from_the_fermi_level": {"−1.5 to 0 eV": 0.86, "−0.3 to 0 eV": 0.72, "0 to 0.3 eV": 0.51, "0 to 1.5 eV": 0.33}, "shares_at_the_fermi_level_percent": {"Ru 4d": 70, "B 2p": 14, "Y 4d": 11, "the rest": 6}, "states_at_the_fermi_level_per_eV_per_atom_of_its_element": {"Y 4d": 0.36, "Ru 4d": 0.93, "B 2p": 0.23}}, "ground_state": {"method": "r²SCAN", "program": "our DFT code", "energy_above_hull_meV_per_atom": 24, "magnetic_order": "none"}, "notes_on_the_results": {"notes": ["Within 1.5 eV of the Fermi level the density of states, per eV and atom and averaged over about 0.1 eV, is highest (1.00) at −0.40 eV. Within 1.5 eV of the Fermi level it is lowest (0.15) at +0.90 eV."]}, "run_times": {"this_property": ["Our DFT code, r²SCAN single point with density of states (11 atoms, 8×8×8 k-mesh, 15×15×15 k-mesh for the density of states): 47 s on 16 vCPUs (Intel Xeon)."]}}